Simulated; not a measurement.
{"formula": "ZnFe2(SO4)4·14H2O", "space_group": "P-1", "property": "effective masses", "method": {"name": "r²SCAN+U+rVV10 without spin–orbit coupling or phonons, as the bare bands' conductivity masses, averaged over each edge's carriers at 300 K", "program": "The DFT code and BoltzTraP2 26.3.1"}, "notes": ["A carrier's mass is the harmonic mean over directions.", "The distance to the next band is the least at one k-point, among the states within 0.1 eV of the edge.", "The moments are held in their order, which a real crystal may have lost at 300 K. Another order, even of nearly the same energy, can halve or double a heavy mass.", "Values are capped at 50 mₑ. A heavier mass is only rough, and the interpolation's noise can make it far too light.", "These masses can depend strongly on the U, and with the same U two codes differed by a quarter in one of our tests. Real carriers in such a crystal may hop as small polarons, which are left out.", "Coordinates of k are in the reciprocal axes of the conventional cell.", "The remaining notes are on the crystal's structure and ground state.", "In our tests on oxides, the gap in r²SCAN with a U missed measured ones by 0.5 eV on average, and was about as often too wide as too narrow.", "r²SCAN+U+rVV10 can choose the wrong magnetic order, or give one to a crystal that really has none."], "caution": "Some of these results are doubtful; see the notes after them.", "values": {"electron_mass_mₑ": "over 50", "electron_masses_by_direction_mₑ": {"along b": "over 50", "at 3° from the normal to the bc plane": "over 50", "normal to the ab plane": "over 50"}, "electron_density_of_states_mass_mₑ": 28, "effective_density_of_conduction_states_at_300_K_per_cm3": 3.7e+21, "conduction_bottom_at": "zone-boundary point k = (0, 0.5, 0)", "distance_to_the_next_conduction_band_of_its_spin_eV": 0.03, "hole_mass_mₑ": 11, "hole_masses_by_direction_mₑ": {"at 9° from the normal to the bc plane": 5.0, "at 9° from b": 15, "normal to the ab plane": "over 50"}, "hole_density_of_states_mass_mₑ": 7.2, "effective_density_of_valence_states_at_300_K_per_cm3": 4.9e+20, "valence_top_at": "zone-boundary point k = (0.5, 0.5, 0)", "distance_to_the_next_valence_band_of_its_spin_eV": 0.01}, "structure": {"cell": {"a": 6.355, "b": 6.267, "c": 14.896, "alpha": 87.03, "beta": 91.93, "gamma": 79.75}, "sites": [["Zn", "1a", 0, 0, 0], ["Fe", "2i", 0.3979, 0.3483, 0.3168], ["H", "2i", -0.0007, 0.7578, 0.1631], ["H", "2i", 0.0241, 0.3801, 0.2341], ["H", "2i", 0.0891, 0.138, 0.2756], ["H", "2i", 0.165, 0.2493, 0.111], ["H", "2i", 0.1901, 0.3444, 0.0119], ["H", "2i", 0.189, 0.3133, 0.4754], ["H", "2i", 0.2269, 0.8206, 0.1454], ["H", "2i", 0.2464, 0.5007, 0.6211], ["H", "2i", 0.2955, 0.9922, 0.6768], ["H", "2i", 0.2858, 0.0822, 0.4432], ["H", "2i", 0.3049, 0.6833, 0.5524], ["H", "2i", 0.3404, 0.7359, 0.9488], ["H", "2i", 0.3912, 0.9693, 0.9236], ["H", "2i", 0.4767, 0.0494, 0.7419], ["S", "2i", 0.0934, 0.7723, 0.3855], ["S", "2i", 0.3714, 0.4019, 0.8378], ["O", "2i", 0.0239, 0.0316, 0.665], ["O", "2i", 0.0542, 0.3614, 0.5779], ["O", "2i", 0.0754, 0.8494, 0.1262], ["O", "2i", 0.1009, 0.2699, 0.0505], ["O", "2i", 0.1713, 0.4126, 0.7829], ["O", "2i", 0.1484, 0.2585, 0.2453], ["O", "2i", 0.2303, 0.8338, 0.4583], ["O", "2i", 0.2348, 0.6448, 0.3206], ["O", "2i", 0.2933, 0.2388, 0.4352], ["O", "2i", 0.3151, 0.8877, 0.9644], ["O", "2i", 0.3348, 0.455, 0.9307], ["O", "2i", 0.3451, 0.6025, 0.6113], ["O", "2i", 0.4522, 0.9672, 0.6884], ["O", "2i", 0.4939, 0.5672, 0.7989], ["O", "2i", 0.5006, 0.1809, 0.8336]], "relaxed_in": "r²SCAN+U+rVV10 (U = 2.5 eV on Fe)", "starting_structure": "a calculated one from the Materials Project"}, "ground_state": {"method": "r²SCAN+U+rVV10", "program": "dft", "energy_above_hull_meV_per_atom": 1, "magnetic_order": "antiferromagnetic", "kind_of_order_is_decided_in_this_method": false}, "notes_on_the_results": {"notes": ["The conduction band comes within 0.02 eV of its bottom at the zone-boundary point k = (0.5, 0.5, 0) too.", "Electrons, whose edge lies at the zone-boundary point k = (0, 0.5, 0): 330 mₑ along b, 2300 at 3° from the normal to the bc plane and over 100000 normal to the ab plane, with a harmonic mean of 850. Their band comes within 0.02 eV of that edge at the zone-boundary point k = (0.5, 0.5, 0), where the gap counts as direct. Their density-of-states mass, with all bands and valleys, is 27.9 mₑ. At the edge's own wavevector, the next band of its spin lies 0.03 eV higher. Among the states within 0.1 eV of the edge, that vertical distance is no smaller.", "Holes, whose edge lies at the zone-boundary point k = (0.5, 0.5, 0): 4.96 mₑ at 9° from the normal to the bc plane, 15.2 at 9° from b and 620 normal to the ab plane, with a harmonic mean of 11.2. Their density-of-states mass, with all bands and valleys, is 7.24 mₑ. At the edge's own wavevector, the next band of its spin lies 0.11 eV lower. Among the states within 0.1 eV of the edge, that vertical distance falls to about 0.01 eV.", "HSE06 puts the conduction bottom at zone-boundary point k = (0.5, 0, −0.5), so the electrons' masses may differ from these.", "HSE06 puts the valence top at zone-boundary point k = (0.5, 0, −0.5), so the holes' masses may differ from these.", "The remaining notes are on the crystal's structure and ground state.", "The magnetic order is undecided, since the lowest states are too close to rank with confidence."], "on_the_method": {"known_error": "We have no test on magnets or on crystals of molecules or on bands as narrow as its electrons' and holes', whose masses depend strongly on the functional and the U, and whose real carriers often hop as small polarons."}}, "run_times": {"this_property": ["r²SCAN+U+rVV10 single point with band energies, 5 runs (65 atoms, 72 k-points, spin-polarised): from 75 s (bands at 1 k-point) to 8.9 min (bands at 320 k-points) on 16 vCPUs, summing to 27 min.", "BoltzTraP2, band interpolation and Boltzmann transport (65 atoms, 28 bands, 157 irreducible k-points): 6 s on 4 vCPUs (Intel Xeon).", "Together these used 7.3 vCPU-hours."]}}